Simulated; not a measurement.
{"formula": "CdGa2Br2Cl2", "space_group": "C2/m", "property": "electric field gradients and quadrupole couplings", "method": {"name": "r²SCAN+rVV10", "program": "dft", "known_error": "In our tests on 74 crystals, 83 quadrupole couplings of various elements lay typically 10% from the measured ones, and within 25% four times in five, though small ones can be far off."}, "notes": ["The gradients are for atoms at rest. Vzz is the tensor's principal value of largest size. A coupling is the size of eQVzz/h, for the isotope's tabulated quadrupole moment Q (Stone, IAEA, INDC(NDS)-0833, 2021).", "The remaining notes are on the crystal's structure and ground state.", "The gap of a halide in r²SCAN+rVV10 is typically 25 to 35% too narrow, by our tests."], "values": {"sites": {"Cd": {"Vzz_1e21_V_per_m2": 2.11, "asymmetry": 0.5}, "Ga": {"Vzz_1e21_V_per_m2": -2.52, "asymmetry": 0.39, "isotope": "69Ga", "quadrupole_coupling_size_MHz": 10.4, "highest_NQR_line_MHz": 5.35}, "Br": {"Vzz_1e21_V_per_m2": -15.9, "asymmetry": 0.26, "isotope": "79Br", "quadrupole_coupling_size_MHz": 119, "highest_NQR_line_MHz": 60.1}, "Cl": {"Vzz_1e21_V_per_m2": 5.45, "asymmetry": 0.24, "Vzz_axis": "towards a neighbouring Cd", "isotope": "35Cl", "quadrupole_coupling_size_MHz": 10.8, "highest_NQR_line_MHz": 5.44}}}, "structure": {"cell": {"a": 14.002, "b": 3.966, "c": 8.045, "beta": 119.95}, "sites": [["Cd", "2a", 0, 0, 0], ["Ga", "4i", 0.1344, 0, 0.5571], ["Br", "4i", 0.4514, 0, 0.1849], ["Cl", "4i", 0.2069, 0, 0.2904]], "relaxed_in": "r²SCAN+rVV10", "starting_structure": "a calculated one from the Alexandria database"}, "ground_state": {"method": "r²SCAN+rVV10", "program": "dft", "energy_above_hull_meV_per_atom": 115, "magnetic_order": "none"}, "notes_on_the_results": {"notes": ["By Löwdin's projections, Cl's p orbital along the axis of Vzz holds 1.79 electrons, and the two across it 1.83 each on average. These counts move charge from anions to cations, so they compare only between sites with like neighbours, and to about 0.03 electron. In our tests an imbalance of under 0.2 electron followed the gradient poorly."]}, "run_times": {"this_property": ["r²SCAN+rVV10 single point with electric field gradients (7 atoms, 200 k-points): 26 s on 4 vCPUs (Intel Xeon).", "r²SCAN+rVV10 single point (7 atoms, 200 k-points): 38 s on 4 vCPUs (Intel Xeon).", "Together these used 4.3 vCPU-minutes."]}}